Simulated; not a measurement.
{"material": "amorphous SiO₂/largely crystalline HfO₂ with an oxide layer of 75% Al and 25% Nb", "family": "dipole layers between amorphous silica and largely crystalline hafnia", "design": {"dopant": "Nb", "codopant": "Al", "share": 75}, "added_cations_1e14_per_cm2": {"Al": 5.44, "Nb": 1.81}, "method": "Learned potentials made this structure. NEP89 quenched the two films, and PET-MAD relaxed them, and then, with every mass set to 25 u, melted the middle of the stack at 5000 K, held it at 3200 K for 4.5 ps, cooled it to 1400 K in 9 ps and then to 100 K, and relaxed it. r²SCAN at 500 eV (PAW, Γ point, dipole correction) then relaxed it for up to 12 steps, towards 0.12 eV/Å. Atoms tagged 0 stayed where the potentials put them, and those tagged 2 moved as one body. The undoped stacks' and crystalline oxides' values were calculated beforehand in the DFT code, with the same PAW files. A threshold shift is the vacuum step of a blank, which is the same stack with a layer of HfO₂, less this stack's.", "check_against_measurements": "This method missed its check: for six elements, differences between mean shifts were 0.32 V off, where 0.25 was allowed and predicting no change gives 0.44. That supports a large change's direction, and not its size. The other quantities are unchecked. Measured with Al alone, in other stacks: +40 mV for each 10¹⁴/cm² (Suarez-Segovia et al., IEEE Electron Device Letters), and +0.12 V for 0.56 nm of its oxide (Zheng et al., IEEE Transactions on Electron Devices, 2022). No measured shift was compared for Nb.", "limits": "There is no silicon channel, gate metal or fixed charge, and the layer was put at the interface by hand. The potentials have no explicit long-range electrostatics. PET-MAD's energies favour large dipoles more than r²SCAN's do, so it probably exaggerates differences between layers. The slab's free faces can set its gap. The melt's height is fixed by an assumed volume for each oxide, which the added thickness mostly repeats.", "note": "This is one small glass. Its step scatters from glass to glass by 0.6 to 1.2 V, depending on the layer, so only the mean of many is a prediction. A state's shares are as the DFT code divides it among the atoms, and another division would give other shares.", "zero_of_the_shifts": "The blank only adds HfO₂ to HfO₂, which should shift nothing, yet its vacuum step lies 0.26 ± 0.05 V from that of the stack with no layer, for an unknown cause. So the zero of these shifts is unsure by about that much, and those from the blank were mostly more negative than the measured ones.", "threshold_shift_of_all_cells_V": {"mean": 0.291, "standard_error": 0.074, "cells": 128, "mean_from_the_stack_with_no_layer": 0.556}, "r2SCAN": {"vacuum_step_hafnia_less_silica_eV": -1.593, "slab_gap_eV": 2.88, "highest_filled_state_shares": {"Si": 0.0, "O": 0.95, "Hf": 0.04, "Al": 0.01, "Nb": 0.0}, "lowest_empty_state_shares": {"Si": 0.0, "O": 0.31, "Hf": 0.05, "Al": 0.0, "Nb": 0.64}, "threshold_shift_V": -0.259, "largest_force_left_eV_per_angstrom": 0.08, "dopants": {"Al": {"effective_coordination_number": 3.92, "oxygen_bond_angstrom": 1.769, "share_of_its_oxygens_on_Si": 0.15, "share_of_its_oxygens_on_Hf": 0.85}, "Nb": {"effective_coordination_number": 5.05, "oxygen_bond_angstrom": 1.946, "share_of_its_oxygens_on_Si": 0.09, "share_of_its_oxygens_on_Hf": 0.82}}, "Si_O_Si_bridges": 44, "oxygens_on_one_Si": 8, "O_O_bonds": 0}, "structure_from_the_learned_potentials": {"cell_angstrom": [10.5, 10.5, 29.0], "elements": "Si Si Si O O O O O Si O O O O O O O O O Si O Si O O O Si O O O O O Si O Si O O Si Si O Si Si Si O O O Si O O O Si O O Si O Si Si O O O O O O O O Si O O O Si Si O Si Si Hf O O Hf Hf O Hf O O O O O O Hf O Hf O Hf Hf O O Hf Hf O O O O Hf O O Hf O O O O Hf Hf Hf O Hf O O O O O Hf O O O O O Hf O Hf Hf O Hf O O O Hf O Hf O O O O O Hf O O O O Al O Al O O Al Al O O O Al O O Nb O O Al O O O Nb", "tags": "1010001100100101101101001010101101011000111101100110110100011001010110001221222122211212222212121222111211211122111121211121212211112222212111211111111111111111111111", "positions_angstrom": [[4.191, 8.042, 12.482], [5.356, 6.507, 5.971], [5.527, 1.591, 9.304], [4.18, 5.397, 5.81], [1.628, 4.806, 5.738], [1.114, 8.47, 7.905], [5.095, 2.365, 10.653], [5.996, 4.281, 12.012], [8.049, 5.33, 6.183], [6.78, 2.412, 8.636], [9.366, 0.562, 12.896], [6.089, 2.103, 6.119], [2.906, 4.525, 8.034], [3.428, 1.271, 12.366], [0.042, 10.028, 6.106], [0.199, 4.909, 12.177], [3.477, 8.262, 13.919], [6.75, 5.894, 5.378], [2.927, 5.577, 9.278], [5.31, 9.153, 12.088], [1.043, 8.726, 6.313], [5.716, 8.074, 9.791], [2.514, 9.02, 5.754], [9.442, 9.755, 8.439], [0.342, 1.696, 9.647], [4.476, 9.098, 7.657], [4.844, 6.566, 12.443], [7.927, 3.803, 6.691], [1.202, 2.04, 12.794], [8.487, 1.21, 6.888], [0.277, 4.701, 10.562], [1.636, 0.957, 10.31], [0.017, 8.71, 9.063], [2.957, 8.059, 11.395], [3.513, 2.834, 6.097], [1.966, 0.889, 11.882], [8.478, 0.69, 11.564], [0.571, 7.324, 5.652], [4.574, 1.642, 6.47], [4.758, 7.742, 8.491], [5.968, 2.649, 12.023], [9.453, 1.197, 10.34], [5.835, 0.101, 9.783], [7.374, 1.877, 11.826], [0.358, 5.767, 6.091], [0.614, 3.223, 10.058], [0.69, 9.01, 10.448], [5.62, 6.753, 7.554], [9.351, 6.058, 8.617], [1.496, 5.658, 10.054], [9.33, 5.018, 9.859], [4.083, 9.208, 6.076], [4.054, 5.156, 10.357], [0.212, 6.085, 13.304], [9.804, 0.37, 7.31], [9.576, 7.446, 9.361], [4.896, 7.964, 5.352], [0.142, 5.61, 7.712], [4.504, 1.344, 8.075], [7.712, 9.76, 11.205], [1.304, 5.862, 14.543], [0.369, 1.413, 8.015], [4.37, 0.25, 5.652], [4.572, 5.071, 11.898], [9.456, 5.36, 5.356], [0.641, 7.49, 12.636], [3.315, 7.041, 8.657], [1.463, 8.563, 11.766], [6.184, 9.361, 10.721], [8.207, 6.273, 7.503], [3.06, 4.377, 6.411], [7.349, 2.369, 7.1], [4.74, 5.278, 19.574], [9.926, 5.216, 23.592], [6.429, 8.023, 23.647], [9.788, 7.659, 18.2], [1.179, 9.174, 23.216], [9.928, 10.466, 23.593], [8.177, 3.923, 23.221], [1.212, 2.998, 15.092], [1.178, 7.704, 21.826], [1.176, 5.18, 21.634], [2.926, 5.216, 23.588], [9.282, 3.831, 16.229], [3.042, 9.09, 19.816], [2.928, 1.34, 22.118], [3.776, 1.187, 15.226], [8.18, 9.173, 23.221], [6.425, 2.773, 23.648], [6.427, 1.337, 22.123], [1.177, 3.924, 23.216], [8.175, 2.452, 21.834], [6.756, 5.706, 15.525], [2.928, 6.59, 22.118], [5.125, 4.85, 16.414], [4.686, 10.429, 21.635], [6.319, 9.31, 19.11], [2.929, 8.026, 23.643], [4.683, 5.18, 21.636], [4.678, 3.924, 23.218], [3.073, 3.937, 19.573], [2.88, 6.415, 19.946], [1.35, 10.37, 19.517], [8.178, 7.703, 21.832], [6.407, 1.218, 19.988], [5.794, 3.999, 18.508], [8.177, 5.177, 21.638], [2.944, 7.751, 18.18], [10.469, 1.358, 14.361], [3.023, 2.625, 13.782], [4.68, 7.704, 21.83], [9.925, 1.338, 22.121], [10.018, 0.749, 19.87], [0.945, 3.631, 18.195], [6.342, 2.925, 16.054], [6.275, 6.553, 20.001], [8.177, 10.428, 21.638], [8.194, 0.051, 19.292], [6.427, 5.214, 23.595], [8.801, 9.748, 17.495], [1.918, 0.722, 17.627], [9.984, 6.417, 16.543], [1.176, 10.429, 21.634], [2.745, 10.124, 16.045], [9.931, 8.025, 23.644], [4.624, 10.336, 19.407], [4.681, 9.174, 23.219], [1.175, 2.453, 21.827], [0.582, 4.552, 16.288], [1.676, 5.972, 17.765], [2.375, 8.054, 16.206], [10.301, 6.224, 19.675], [6.429, 6.588, 22.122], [4.678, 2.454, 21.828], [9.927, 6.589, 22.12], [6.428, 10.464, 23.597], [2.929, 10.466, 23.586], [7.824, 7.105, 17.59], [2.926, 2.776, 23.642], [3.994, 9.41, 17.573], [2.882, 2.478, 18.126], [2.872, 1.196, 19.972], [9.928, 2.776, 23.645], [8.667, 8.489, 19.617], [9.254, 6.122, 13.994], [2.789, 6.945, 14.895], [3.532, 3.574, 16.65], [5.57, 1.527, 15.149], [3.465, 4.255, 12.785], [3.977, 5.754, 15.198], [7.997, 10.11, 15.941], [8.091, 2.567, 16.432], [8.816, 1.217, 15.528], [5.374, 2.292, 13.524], [7.824, 1.826, 18.027], [6.21, 2.295, 18.542], [6.388, 0.14, 15.681], [8.151, 8.499, 15.166], [1.377, 5.105, 19.418], [0.99, 8.684, 18.434], [4.51, 6.318, 17.847], [7.099, 7.752, 19.055], [1.03, 10.48, 15.134], [4.689, 1.485, 18.13], [1.571, 9.967, 12.54], [8.278, 6.716, 15.564]]}, "structure_after_r2SCAN": {"cell_angstrom": [10.5, 10.5, 29.0], "elements": "Si Si Si O O O O O Si O O O O O O O O O Si O Si O O O Si O O O O O Si O Si O O Si Si O Si Si Si O O O Si O O O Si O O Si O Si Si O O O O O O O O Si O O O Si Si O Si Si Hf O O Hf Hf O Hf O O O O O O Hf O Hf O Hf Hf O O Hf Hf O O O O Hf O O Hf O O O O Hf Hf Hf O Hf O O O O O Hf O O O O O Hf O Hf Hf O Hf O O O Hf O Hf O O O O O Hf O O O O Al O Al O O Al Al O O O Al O O Nb O O Al O O O Nb", "tags": "1010001100100101101101001010101101011000111101100110110100011001010110001221222122211212222212121222111211211122111121211121212211112222212111211111111111111111111111", "positions_angstrom": [[4.26, 8.027, 12.403], [5.356, 6.507, 5.971], [5.547, 1.568, 9.289], [4.18, 5.397, 5.81], [1.628, 4.806, 5.738], [1.114, 8.47, 7.905], [5.135, 2.314, 10.658], [6.074, 4.257, 11.941], [8.049, 5.33, 6.183], [6.78, 2.412, 8.636], [9.444, 0.491, 12.856], [6.089, 2.103, 6.119], [2.906, 4.525, 8.034], [3.51, 1.244, 12.349], [0.042, 10.028, 6.106], [0.269, 4.875, 12.15], [3.55, 8.236, 13.84], [6.75, 5.894, 5.378], [2.95, 5.573, 9.266], [5.376, 9.15, 12.048], [1.043, 8.726, 6.313], [5.739, 8.063, 9.771], [2.514, 9.02, 5.754], [9.442, 9.755, 8.439], [0.388, 1.694, 9.634], [4.476, 9.098, 7.657], [4.908, 6.55, 12.344], [7.927, 3.803, 6.691], [1.285, 2.037, 12.743], [8.487, 1.21, 6.888], [0.316, 4.692, 10.533], [1.696, 0.959, 10.276], [0.017, 8.71, 9.063], [3.024, 8.076, 11.32], [3.513, 2.834, 6.097], [2.051, 0.884, 11.841], [8.54, 0.65, 11.538], [0.571, 7.324, 5.652], [4.574, 1.642, 6.47], [4.758, 7.742, 8.491], [6.038, 2.626, 11.995], [9.506, 1.194, 10.33], [5.904, 0.081, 9.733], [7.437, 1.832, 11.83], [0.358, 5.767, 6.091], [0.665, 3.223, 10.019], [0.707, 9.02, 10.435], [5.62, 6.753, 7.554], [9.351, 6.058, 8.617], [1.527, 5.667, 10.046], [9.357, 5.014, 9.859], [4.083, 9.208, 6.076], [4.107, 5.123, 10.3], [0.315, 6.066, 13.251], [9.804, 0.37, 7.31], [9.58, 7.445, 9.366], [4.896, 7.964, 5.352], [0.142, 5.61, 7.712], [4.504, 1.344, 8.075], [7.778, 9.731, 11.153], [1.424, 5.833, 14.469], [0.369, 1.413, 8.015], [4.37, 0.25, 5.652], [4.648, 5.042, 11.828], [9.456, 5.36, 5.356], [0.737, 7.469, 12.582], [3.315, 7.041, 8.657], [1.531, 8.564, 11.717], [6.246, 9.346, 10.679], [8.207, 6.273, 7.503], [3.06, 4.377, 6.411], [7.349, 2.369, 7.1], [4.906, 5.272, 19.473], [10.095, 5.187, 23.487], [6.598, 7.994, 23.542], [9.967, 7.619, 18.122], [1.348, 9.145, 23.111], [10.097, 10.437, 23.488], [8.346, 3.895, 23.116], [1.308, 2.962, 15.044], [1.347, 7.675, 21.721], [1.345, 5.151, 21.529], [3.096, 5.188, 23.483], [9.388, 3.838, 16.166], [3.198, 9.079, 19.721], [3.097, 1.312, 22.013], [3.874, 1.153, 15.175], [8.349, 9.144, 23.116], [6.594, 2.745, 23.543], [6.596, 1.308, 22.018], [1.346, 3.895, 23.111], [8.344, 2.424, 21.729], [6.878, 5.7, 15.43], [3.098, 6.561, 22.013], [5.255, 4.853, 16.312], [4.855, 10.401, 21.53], [6.472, 9.294, 19.027], [3.098, 7.998, 23.538], [4.852, 5.152, 21.531], [4.847, 3.895, 23.113], [3.232, 3.928, 19.449], [3.038, 6.394, 19.85], [1.5, 10.362, 19.415], [8.347, 7.674, 21.727], [6.559, 1.21, 19.877], [5.941, 3.987, 18.418], [8.346, 5.148, 21.533], [3.096, 7.737, 18.096], [10.58, 1.299, 14.289], [3.114, 2.621, 13.753], [4.849, 7.676, 21.725], [10.094, 1.309, 22.016], [10.175, 0.737, 19.778], [1.086, 3.616, 18.107], [6.457, 2.904, 15.993], [6.44, 6.54, 19.894], [8.346, 10.399, 21.533], [8.35, 0.046, 19.184], [6.596, 5.185, 23.49], [8.943, 9.755, 17.394], [2.056, 0.714, 17.542], [10.11, 6.406, 16.458], [1.345, 10.4, 21.529], [2.85, 10.089, 15.966], [10.1, 7.997, 23.539], [4.78, 10.328, 19.3], [4.85, 9.145, 23.114], [1.344, 2.424, 21.722], [0.685, 4.534, 16.21], [1.815, 5.961, 17.682], [2.496, 8.022, 16.138], [10.466, 6.209, 19.601], [6.598, 6.559, 22.017], [4.847, 2.426, 21.724], [10.096, 6.56, 22.015], [6.597, 10.435, 23.492], [3.098, 10.438, 23.482], [7.974, 7.096, 17.501], [3.095, 2.747, 23.537], [4.135, 9.399, 17.476], [3.034, 2.466, 18.013], [3.027, 1.186, 19.868], [10.097, 2.747, 23.54], [8.831, 8.475, 19.512], [9.366, 6.109, 13.947], [2.892, 6.92, 14.822], [3.669, 3.548, 16.522], [5.661, 1.512, 15.107], [3.549, 4.233, 12.726], [4.098, 5.748, 15.11], [8.119, 10.104, 15.853], [8.212, 2.566, 16.34], [8.93, 1.219, 15.44], [5.446, 2.309, 13.505], [7.978, 1.824, 17.932], [6.361, 2.288, 18.428], [6.511, 0.131, 15.6], [8.263, 8.5, 15.074], [1.539, 5.078, 19.329], [1.139, 8.674, 18.35], [4.649, 6.305, 17.747], [7.266, 7.749, 18.964], [1.117, 10.428, 15.098], [4.841, 1.481, 18.026], [1.644, 9.964, 12.5], [8.389, 6.727, 15.499]]}, "run_times": ["melt and quench of 2 cells with the learned potential PET-MAD, 64 runs (166 atoms): 2,433 to 7,485 s each on 4 vCPUs (AMD EPYC, Intel Xeon).", "r²SCAN relaxation, 128 runs (166 atoms): 93 to 1,123 s each on 16 vCPUs (AMD EPYC, Intel Xeon).", "HSE06 single point, 4 runs (166 atoms): 483 to 681 s each on 16 vCPUs (AMD EPYC)."]}